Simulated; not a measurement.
{"formula": "KTlAgF6", "space_group": "C2", "property": "effective masses", "method": {"name": "r²SCAN without spin–orbit coupling or phonons, as the bare bands' conductivity masses, averaged over each edge's carriers at 300 K", "program": "The DFT code and BoltzTraP2 26.3.1"}, "notes": ["A carrier's mass is the harmonic mean over directions.", "The distance to the next band is the least at one k-point, among the states within 0.1 eV of the edge.", "A density-of-states mass is that of one band with both spins which would hold as many carriers.", "The moments are held in their order, which a real crystal may have lost at 300 K. Another order, even of nearly the same energy, can halve or double a heavy mass.", "Values are capped at 50 mₑ. A heavier mass is only rough, and the interpolation's noise can make it far too light.", "Coordinates of k are in the reciprocal axes of the conventional cell.", "The remaining notes are on the crystal's structure and ground state.", "r²SCAN can choose the wrong magnetic order, or give one to a crystal that really has none."], "caution": "Some of these results are doubtful; see the notes after them.", "values": {"electron_mass_mₑ": 31, "electron_masses_by_direction_mₑ": {"at 3° from [101]": 21, "along b": 26, "at 3° from [10−1]": "over 50"}, "electron_density_of_states_mass_mₑ": 10, "effective_density_of_conduction_states_at_300_K_per_cm3": 8.5e+20, "conduction_bottom_at": "zone-boundary point k = (0, 1, 0.5)", "distance_to_the_next_conduction_band_of_its_spin_eV": 1.52, "distance_to_the_conduction_bottom_of_the_other_spin_eV": 1.56, "hole_mass_mₑ": 14, "hole_masses_by_direction_mₑ": {"at 19° from a": 5.4, "at 19° from the normal to the ab plane": 43, "along b": "over 50"}, "hole_density_of_states_mass_mₑ": 9.1, "effective_density_of_valence_states_at_300_K_per_cm3": 6.9e+20, "valence_top_at": "zone-boundary point k = (0, 0, 0.5)", "distance_to_the_next_valence_band_of_its_spin_eV": 0.93, "distance_to_the_valence_top_of_the_other_spin_eV": 0.13}, "structure": {"cell": {"a": 6.135, "b": 9.838, "c": 5.471, "beta": 92.37}, "sites": [["K", "2a", 0, 0, 0], ["Tl", "2b", 0, 0.6658, 0.5], ["Ag", "2b", 0, 0.3241, 0.5], ["F", "4c", 0.1427, 0.4889, 0.6977], ["F", "4c", 0.1641, 0.8015, 0.7425], ["F", "4c", 0.1852, 0.1737, 0.6917]], "relaxed_in": "r²SCAN", "starting_structure": "a calculated one from the Alexandria database"}, "ground_state": {"method": "r²SCAN", "program": "dft", "energy_above_hull_meV_per_atom": 62, "magnetic_order": "ferromagnetic", "kind_of_order_is_decided_in_this_method": false}, "notes_on_the_results": {"notes": ["Electrons, whose edge lies at the zone-boundary point k = (0, 1, 0.5): 21.0 mₑ at 3° from [101], 25.6 along b and 96 at 3° from [10−1], with a harmonic mean of 30.9. Their density-of-states mass, that of one band with both spins which would hold as many carriers as all their valleys do, is 10.5 mₑ. At the edge's own wavevector, the next band of its spin lies 2.55 eV higher. Among the states within 0.1 eV of the edge, that vertical distance falls to about 1.52 eV. The other spin's edge lies about 1.56 eV higher.", "Holes, whose edge lies at the zone-boundary point k = (0, 0, 0.5): 5.38 mₑ at 19° from a, 42.9 at 19° from the normal to the ab plane and 110 along b, with a harmonic mean of 13.7. Their density-of-states mass, that of one band with both spins which would hold as many carriers as all their valleys do, is 9.08 mₑ. At the edge's own wavevector, the next band of its spin lies 1.14 eV lower. Among the states within 0.1 eV of the edge, that vertical distance falls to about 0.93 eV. The other spin's edge lies about 0.13 eV lower.", "The gap of these bands, 1.23 eV, is well under HSE06's, 3.04, so their edges may be other states than the real ones, or have other shapes.", "The remaining notes are on the crystal's structure and ground state.", "The magnetic order is undecided, since the lowest states are too close to rank with confidence.", "The gap depends on the order: in r²SCAN and on the same k-points, another state, with opposed spins and no net moment, has a gap that is 0.05 eV wider.", "Without a U, the gap in r²SCAN of a compound with moments on an open d shell can be several times too narrow."], "on_the_method": {"known_error": "We have no test on magnets or on bands as narrow as its electrons' and holes', whose masses depend strongly on the functional, and whose real carriers often hop as small polarons."}}, "run_times": {"this_property": ["r²SCAN single point with band energies, 4 runs (9 atoms, 240 k-points, spin-polarised): from 24 s (bands at 90 k-points) to 65 s (bands at 320 k-points) on 16 vCPUs (Intel Xeon), summing to 3.4 min.", "BoltzTraP2, band interpolation and Boltzmann transport (9 atoms, 4 bands, 278 irreducible k-points): 4 s on 4 vCPUs (AMD EPYC).", "Together these used 55 vCPU-minutes."]}}